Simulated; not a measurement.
{"material": "amorphous SiO₂/largely crystalline HfO₂ with an oxide layer of Ag", "family": "dipole layers between amorphous silica and largely crystalline hafnia", "design": {"dopant": "Ag", "codopant": null, "share": 50}, "added_cations_1e14_per_cm2": {"Ag": 7.26}, "method": "Learned potentials made this structure. NEP89 quenched the two films, and PET-MAD relaxed them, and then, with every mass set to 25 u, melted the middle of the stack at 5000 K, held it at 3200 K for 4.5 ps, cooled it to 1400 K in 9 ps and then to 100 K, and relaxed it. r²SCAN at 500 eV (PAW, Γ point, dipole correction) then relaxed it for up to 12 steps, towards 0.12 eV/Å. Atoms tagged 0 stayed where the potentials put them, and those tagged 2 moved as one body. The undoped stacks' and crystalline oxides' values were calculated beforehand in the DFT code, with the same PAW files. A threshold shift is the vacuum step of a blank, which is the same stack with a layer of HfO₂, less this stack's.", "check_against_measurements": "This method missed its check: for six elements, differences between mean shifts were 0.32 V off, where 0.25 was allowed and predicting no change gives 0.44. That supports a large change's direction, and not its size. The other quantities are unchecked. No measured shift was compared for Ag.", "limits": "There is no silicon channel, gate metal or fixed charge, and the layer was put at the interface by hand. The potentials have no explicit long-range electrostatics. PET-MAD's energies favour large dipoles more than r²SCAN's do, so it probably exaggerates differences between layers. The slab's free faces can set its gap. The melt's height is fixed by an assumed volume for each oxide, which the added thickness mostly repeats.", "note": "This is one small glass. Its step scatters from glass to glass by 0.6 to 1.2 V, depending on the layer, so only the mean of many is a prediction. A state's shares are as the DFT code divides it among the atoms, and another division would give other shares.", "zero_of_the_shifts": "The blank only adds HfO₂ to HfO₂, which should shift nothing, yet its vacuum step lies 0.26 ± 0.05 V from that of the stack with no layer, for an unknown cause. So the zero of these shifts is unsure by about that much, and those from the blank were mostly more negative than the measured ones.", "threshold_shift_of_all_cells_V": {"mean": -0.943, "standard_error": 0.082, "cells": 121, "mean_from_the_stack_with_no_layer": -0.669}, "r2SCAN": {"vacuum_step_hafnia_less_silica_eV": 1.014, "slab_gap_eV": 1.884, "highest_filled_state_shares": {"O": 0.42, "Si": 0.0, "Hf": 0.03, "Ag": 0.55}, "lowest_empty_state_shares": {"O": 0.42, "Si": 0.04, "Hf": 0.03, "Ag": 0.51}, "threshold_shift_V": -2.71, "largest_force_left_eV_per_angstrom": 0.113, "dopants": {"Ag": {"effective_coordination_number": 2.29, "oxygen_bond_angstrom": 2.21, "share_of_its_oxygens_on_Si": 0.47, "share_of_its_oxygens_on_Hf": 0.53}}, "Si_O_Si_bridges": 46, "oxygens_on_one_Si": 4, "O_O_bonds": 0}, "structure_from_the_learned_potentials": {"cell_angstrom": [10.5, 10.5, 29.0], "elements": "O O O O O Si Si O O O O O O O Si O O Si O O O Si Si Si Si O O Si O O O Si O Si O O O O O O O Si O O O Si O Si O O Si Si O O Si O Si O O Si Si O O O Si O Si O O Si O Si O O O O Hf Hf O Hf Hf O O O O O O O O Hf O O Hf Hf O Hf O Hf Hf O O O Hf O Hf Hf O Hf O Hf O O O O Hf O Hf Hf O Hf O Hf O Hf O O O O O O O O O O O O O O O Hf Hf Hf O O Ag Ag O Ag O O O Ag Ag Ag Ag Ag", "tags": "000100001100000111100001011101001111100100100110101111101101001110011110211212212211111222212122211111211222112122121222111211122212112221212112111111111111", "positions_angstrom": [[8.595, 2.858, 5.448], [7.49, 2.323, 7.758], [4.572, 2.184, 8.043], [4.924, 6.402, 12.006], [8.938, 7.068, 8.7], [7.246, 3.088, 6.349], [4.482, 1.883, 6.454], [7.182, 4.684, 6.632], [7.822, 3.17, 12.01], [4.798, 0.22, 9.702], [0.291, 10.341, 8.113], [3.583, 8.041, 5.996], [9.866, 8.601, 6.407], [5.073, 6.066, 6.56], [10.054, 2.414, 6.05], [10.179, 4.666, 11.881], [2.211, 5.784, 12.231], [4.572, 1.85, 9.628], [3.214, 2.297, 10.278], [5.875, 2.416, 5.77], [7.478, 7.368, 6.598], [3.532, 6.531, 6.6], [8.811, 2.454, 8.68], [5.575, 7.814, 11.436], [6.568, 6.095, 7.135], [8.96, 3.681, 9.682], [2.505, 9.885, 10.812], [3.919, 2.47, 13.163], [2.935, 6.519, 8.121], [3.544, 5.09, 10.093], [10.207, 0.818, 5.712], [3.209, 9.513, 6.584], [3.977, 3.919, 12.409], [10.189, 8.852, 11.848], [0.69, 9.934, 12.623], [3.523, 2.843, 14.669], [9.028, 1.142, 9.6], [2.65, 5.409, 5.787], [6.499, 6.269, 8.756], [5.932, 2.442, 10.357], [4.184, 0.282, 6.208], [2.167, 3.931, 6.328], [1.011, 5.704, 9.878], [8.343, 9.506, 8.225], [10.048, 2.59, 7.66], [7.696, 6.701, 9.742], [5.465, 1.947, 12.93], [9.527, 10.202, 9.122], [8.037, 5.653, 10.908], [0.786, 3.398, 5.624], [3.703, 5.308, 11.686], [2.364, 10.221, 12.416], [10.054, 9.308, 10.321], [2.979, 9.168, 13.476], [0.756, 5.851, 11.488], [2.064, 4.099, 7.962], [3.696, 9.561, 9.723], [4.43, 8.291, 10.408], [1.741, 9.798, 5.988], [8.747, 4.231, 11.188], [8.673, 8.107, 7.431], [3.147, 9.31, 8.186], [0.187, 7.319, 11.89], [6.1, 8.779, 12.725], [7.44, 9.856, 12.805], [3.262, 2.797, 5.923], [2.335, 5.307, 9.033], [6.98, 7.864, 10.605], [7.243, 0.534, 11.708], [6.615, 2.048, 11.776], [8.74, 8.911, 12.518], [0.245, 10.005, 6.523], [3.813, 2.706, 23.485], [4.922, 2.682, 19.838], [7.741, 6.01, 19.207], [1.371, 2.705, 23.546], [6.109, 2.55, 17.985], [2.52, 4.454, 23.12], [9.021, 7.954, 21.531], [0.647, 9.615, 18.126], [10.432, 6.204, 22.021], [9.061, 9.709, 23.481], [4.697, 7.907, 17.831], [2.288, 4.425, 17.777], [7.167, 8.34, 18.59], [4.8, 9.732, 19.889], [4.546, 0.98, 17.854], [9.061, 2.708, 23.484], [6.619, 2.706, 23.538], [2.52, 0.954, 23.119], [6.3, 0.957, 21.72], [4.918, 6.235, 19.869], [7.766, 4.456, 23.112], [3.726, 4.503, 19.369], [1.371, 9.702, 23.544], [10.434, 2.706, 22.015], [9.023, 0.962, 21.528], [1.015, 2.929, 18.317], [3.372, 0.973, 19.499], [10.075, 9.502, 19.767], [2.414, 6.206, 19.47], [1.595, 1.03, 17.837], [2.52, 7.953, 23.121], [6.163, 9.805, 16.126], [0.987, 6.232, 17.94], [5.182, 6.206, 22.011], [6.296, 4.457, 21.722], [7.767, 7.955, 23.113], [7.2, 0.644, 18.149], [6.149, 6.396, 18.034], [3.773, 0.957, 21.534], [7.027, 2.33, 16.192], [6.62, 6.207, 23.537], [3.813, 9.709, 23.491], [8.883, 7.799, 19.435], [3.772, 7.96, 21.534], [3.387, 7.979, 19.399], [7.77, 0.957, 23.111], [1.048, 0.955, 21.73], [10.436, 9.704, 22.014], [10.245, 6.213, 19.846], [8.977, 4.406, 19.453], [10.304, 2.841, 19.862], [5.182, 2.706, 22.012], [9.999, 7.794, 17.771], [9.761, 10.492, 16.693], [10.191, 4.475, 17.799], [1.046, 4.457, 21.734], [1.373, 6.204, 23.552], [3.816, 6.206, 23.488], [0.946, 6.18, 15.838], [6.621, 9.707, 23.539], [7.765, 0.022, 14.203], [2.272, 9.757, 19.569], [9.018, 4.462, 21.529], [3.769, 4.46, 21.531], [9.061, 6.205, 23.493], [7.579, 3.208, 18.995], [1.048, 7.95, 21.732], [7.796, 0.556, 16.175], [5.182, 9.707, 22.016], [5.808, 9.72, 18.114], [5.194, 4.502, 17.887], [6.298, 7.957, 21.722], [4.495, 9.641, 14.882], [2.243, 4.535, 15.197], [1.978, 8.086, 17.772], [0.104, 10.08, 14.806], [2.877, 1.224, 12.754], [2.442, 2.786, 19.694], [7.051, 6.343, 16.288], [9.169, 6.26, 15.837], [1.542, 1.734, 9.092], [2.767, 1.448, 16.055], [6.473, 7.506, 14.655], [1.904, 7.693, 14.698]]}, "structure_after_r2SCAN": {"cell_angstrom": [10.5, 10.5, 29.0], "elements": "O O O O O Si Si O O O O O O O Si O O Si O O O Si Si Si Si O O Si O O O Si O Si O O O O O O O Si O O O Si O Si O O Si Si O O Si O Si O O Si Si O O O Si O Si O O Si O Si O O O O Hf Hf O Hf Hf O O O O O O O O Hf O O Hf Hf O Hf O Hf Hf O O O Hf O Hf Hf O Hf O Hf O O O O Hf O Hf Hf O Hf O Hf O Hf O O O O O O O O O O O O O O O Hf Hf Hf O O Ag Ag O Ag O O O Ag Ag Ag Ag Ag", "tags": "000100001100000111100001011101001111100100100110101111101101001110011110211212212211111222212122211111211222112122121222111211122212112221212112111111111111", "positions_angstrom": [[8.595, 2.858, 5.448], [7.49, 2.323, 7.758], [4.572, 2.184, 8.043], [4.902, 6.383, 11.972], [8.938, 7.068, 8.7], [7.246, 3.088, 6.349], [4.482, 1.883, 6.454], [7.182, 4.684, 6.632], [7.796, 3.174, 11.996], [4.766, 0.226, 9.717], [0.291, 10.341, 8.113], [3.583, 8.041, 5.996], [9.866, 8.601, 6.407], [5.073, 6.066, 6.56], [10.054, 2.414, 6.05], [10.174, 4.657, 11.851], [2.189, 5.793, 12.203], [4.547, 1.85, 9.629], [3.167, 2.304, 10.234], [5.875, 2.416, 5.77], [7.478, 7.368, 6.598], [3.532, 6.531, 6.6], [8.811, 2.454, 8.68], [5.549, 7.802, 11.423], [6.568, 6.095, 7.135], [8.936, 3.689, 9.671], [2.468, 9.86, 10.788], [3.872, 2.442, 13.179], [2.935, 6.519, 8.121], [3.527, 5.061, 10.094], [10.207, 0.818, 5.712], [3.209, 9.513, 6.584], [3.92, 3.894, 12.417], [10.143, 8.853, 11.843], [0.633, 9.957, 12.582], [3.43, 2.774, 14.674], [9.045, 1.147, 9.594], [2.65, 5.409, 5.787], [6.499, 6.269, 8.756], [5.888, 2.457, 10.361], [4.184, 0.282, 6.208], [2.167, 3.931, 6.328], [1.006, 5.721, 9.859], [8.343, 9.506, 8.225], [10.048, 2.59, 7.66], [7.69, 6.708, 9.745], [5.426, 1.95, 12.925], [9.527, 10.202, 9.122], [8.027, 5.657, 10.904], [0.786, 3.398, 5.624], [3.677, 5.287, 11.693], [2.308, 10.188, 12.399], [10.033, 9.291, 10.304], [2.878, 9.079, 13.414], [0.738, 5.861, 11.474], [2.064, 4.099, 7.962], [3.677, 9.552, 9.73], [4.418, 8.272, 10.371], [1.741, 9.798, 5.988], [8.729, 4.233, 11.186], [8.673, 8.107, 7.431], [3.147, 9.31, 8.186], [0.144, 7.319, 11.866], [6.038, 8.802, 12.673], [7.376, 9.856, 12.782], [3.262, 2.797, 5.923], [2.335, 5.307, 9.033], [6.957, 7.866, 10.589], [7.212, 0.55, 11.686], [6.578, 2.055, 11.781], [8.688, 8.924, 12.491], [0.245, 10.005, 6.523], [3.518, 2.605, 23.434], [4.644, 2.572, 19.77], [7.482, 5.919, 19.157], [1.076, 2.604, 23.495], [5.83, 2.472, 17.938], [2.226, 4.353, 23.069], [8.726, 7.853, 21.48], [0.392, 9.513, 18.099], [10.137, 6.103, 21.97], [8.767, 9.608, 23.431], [4.441, 7.822, 17.766], [2.022, 4.322, 17.726], [6.896, 8.247, 18.57], [4.523, 9.638, 19.825], [4.277, 0.879, 17.781], [8.766, 2.608, 23.433], [6.325, 2.605, 23.488], [2.225, 0.853, 23.068], [6.006, 0.856, 21.67], [4.638, 6.146, 19.806], [7.472, 4.355, 23.062], [3.449, 4.401, 19.323], [1.076, 9.602, 23.493], [10.139, 2.605, 21.964], [8.728, 0.862, 21.477], [0.741, 2.822, 18.274], [3.109, 0.877, 19.447], [9.8, 9.404, 19.716], [2.147, 6.105, 19.425], [1.347, 0.94, 17.767], [2.225, 7.852, 23.07], [5.988, 9.69, 16.073], [0.723, 6.132, 17.92], [4.887, 6.106, 21.96], [6.002, 4.356, 21.671], [7.472, 7.854, 23.062], [6.937, 0.558, 18.114], [5.882, 6.299, 18.007], [3.478, 0.856, 21.483], [6.793, 2.259, 16.152], [6.326, 6.106, 23.486], [3.519, 9.608, 23.44], [8.62, 7.701, 19.39], [3.477, 7.859, 21.484], [3.127, 7.883, 19.35], [7.475, 0.856, 23.06], [0.754, 0.854, 21.679], [10.141, 9.603, 21.964], [9.983, 6.113, 19.781], [8.71, 4.311, 19.404], [10.023, 2.743, 19.8], [4.888, 2.605, 21.962], [9.734, 7.709, 17.716], [9.542, 10.435, 16.644], [9.921, 4.376, 17.734], [0.752, 4.356, 21.683], [1.078, 6.103, 23.501], [3.521, 6.106, 23.437], [0.733, 6.107, 15.791], [6.326, 9.606, 23.488], [7.644, -0.002, 14.192], [2.001, 9.667, 19.514], [8.723, 4.361, 21.478], [3.474, 4.359, 21.48], [8.767, 6.104, 23.442], [7.292, 3.14, 18.939], [0.754, 7.85, 21.682], [7.576, 0.498, 16.178], [4.887, 9.606, 21.965], [5.552, 9.618, 18.067], [4.913, 4.407, 17.836], [6.003, 7.856, 21.672], [4.299, 9.568, 14.878], [2.12, 4.476, 15.235], [1.724, 7.979, 17.736], [0.036, 10.093, 14.813], [2.863, 1.182, 12.709], [2.168, 2.683, 19.637], [6.804, 6.244, 16.269], [8.928, 6.15, 15.794], [1.534, 1.656, 9.1], [2.569, 1.372, 16.012], [6.38, 7.559, 14.708], [1.757, 7.656, 14.755]]}, "run_times": ["melt and quench of 2 cells with the learned potential PET-MAD, 64 runs (156 atoms): 2,082 to 5,046 s each on 4 vCPUs (AMD EPYC, Intel Xeon).", "r²SCAN relaxation, 124 runs (156 atoms): 103 to 966 s each on 16 vCPUs (AMD EPYC, Intel Xeon).", "HSE06 single point, 4 runs (156 atoms): 426 to 676 s each on 16 vCPUs (AMD EPYC, Intel Xeon)."]}